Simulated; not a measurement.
{"formula": "Cs2CdBr2F2", "space_group": "I4/mmm", "property": "electric field gradients and quadrupole couplings", "method": {"name": "r²SCAN+rVV10", "program": "dft", "known_error": "In our tests on 74 crystals, 83 quadrupole couplings of various elements lay typically 10% from the measured ones, and within 25% four times in five, though small ones can be far off."}, "notes": ["The gradients are for atoms at rest. Vzz is the tensor's principal value of largest size. A coupling is the size of eQVzz/h, for the isotope's tabulated quadrupole moment Q (Stone, IAEA, INDC(NDS)-0833, 2021).", "The remaining notes are on the crystal's structure and ground state.", "The gap of a halide in r²SCAN+rVV10 is typically 25 to 35% too narrow, by our tests."], "structure": {"cell": {"a": 4.827, "c": 16.473}, "sites": [["Cs", "4e", 0, 0, 0.3817], ["Cd", "2a", 0, 0, 0], ["Br", "4e", 0, 0, 0.1612], ["F", "4c", 0, 0.5, 0]], "relaxed_in": "r²SCAN+rVV10", "starting_structure": "a calculated one, made by putting other elements into a structure from the Materials Project or the Crystallography Open Database and relaxing it with the learned potential PET-OMat"}, "values": {"sites": {"Cs": {"Vzz_1e21_V_per_m2": 5.45, "asymmetry": 0.0, "isotope": "133Cs", "quadrupole_coupling_size_MHz": 0.452, "highest_NQR_line_MHz": 0.097}, "Cd": {"Vzz_1e21_V_per_m2": -9.03, "asymmetry": 0.0}, "Br": {"Vzz_1e21_V_per_m2": 22.3, "asymmetry": 0.0, "Vzz_axis": "along c (towards a neighbouring Cd)", "isotope": "79Br", "quadrupole_coupling_size_MHz": 167, "highest_NQR_line_MHz": 83.3}, "F": {"Vzz_1e21_V_per_m2": 8.03, "asymmetry": 0.15}}}, "ground_state": {"method": "r²SCAN+rVV10", "program": "dft", "energy_above_hull_meV_per_atom": 36, "magnetic_order": "none"}, "notes_on_the_results": {"notes": ["By Löwdin's projections, Br's p orbital along the axis of Vzz holds 1.73 electrons, and the two across it 1.83 each on average. These counts move charge from anions to cations, so they compare only between sites with like neighbours, and to about 0.03 electron. In our tests an imbalance of under 0.2 electron followed the gradient poorly."]}, "run_times": {"this_property": ["r²SCAN+rVV10 single point with electric field gradients (7 atoms, 243 k-points): 16 s on 4 vCPUs (Intel Xeon).", "r²SCAN+rVV10 single point (7 atoms, 243 k-points): 18 s on 4 vCPUs (Intel Xeon).", "Together these used 2.3 vCPU-minutes."]}}